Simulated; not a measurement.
{"series": "Permittivity and gap: anatase TiO₂ with n times 1 Y for Ti and 1 V for Ti, in the lowest arrangement found, stress-free", "what_changes": "the share", "about": "These values are gathered from the members' own records, and the series may have further members that aren't given here. A pair of members is compared in the methods that have both. The methods disagree on it if two put it in opposite orders, each by more than any stated margin, and it's otherwise too close to tell if one is within that margin. Signs are counted likewise. A percentage is null where the mean size is within the margin. Agreement between methods doesn't show that they're right.", "quantities": [{"quantity": "1000 over the mean static permittivity", "methods_and_checks": [{"for": ["n = 0"], "about": "DFT in VASP at 0 K, in small ordered cells, from structures that the learned potential PET-MAD proposed. Each functional has its own relaxations. A ferroelectric cell's permittivity is that of one frozen domain. So a dopant or strain that makes it more polar can lower it here, and yet raise it at room temperature, by bringing the Curie point nearer. No such permittivity has a check against measurements. Of the checks against measurements that bear on such cells, r²SCAN+rVV10 passed 1 and missed 2, as the members' records say."}, {"for": ["n = 1 in 16 formula units, Ti₁₄YVO₃₂", "n = 1 in 8 formula units, Ti₆YVO₁₆"], "about": "DFT in VASP at 0 K, in small ordered cells, from structures that the learned potential PET-MAD proposed. Each functional has its own relaxations. A ferroelectric cell's permittivity is that of one frozen domain. So a dopant or strain that makes it more polar can lower it here, and yet raise it at room temperature, by bringing the Curie point nearer. No such permittivity has a check against measurements. Of the checks against measurements that bear on such cells, r²SCAN+rVV10 passed 1 and missed 3, as the members' records say. It missed the check of changes with doping and alloying. A doped cell is one arrangement in one shape of cell, either of which can decide the sign of a change."}], "members": [{"member": "n = 0", "r²SCAN+rVV10": 21.0, "PBEsol": 19.3, "LDA": 22.4}, {"member": "n = 1 in 16 formula units, Ti₁₄YVO₃₂", "note": "By formal charges, its ions' shifts give a polarisation in µC/cm² of 6.5 in r²SCAN+rVV10, 6.7 in PBEsol and 6.5 in the LDA. Its own record lists a doubt.", "r²SCAN+rVV10": 22.9, "PBEsol": 21.9, "LDA": 15.5}, {"member": "n = 1 in 8 formula units, Ti₆YVO₁₆", "note": "As the cell repeats, its added Y and V atoms form endless sheets of sites under 4 Å apart. By formal charges, its ions' shifts give a polarisation in µC/cm² of 7.5 in r²SCAN+rVV10, 7 in PBEsol and 8.4 in the LDA. Its own record lists a doubt.", "r²SCAN+rVV10": 8.9, "PBEsol": 6.4, "LDA": 17.8}], "agreement": {"margin": 0.4, "all methods": {"on_each_member's_sign": {"agree": 3, "disagree": 0}, "on_each_pair's_order": {"agree": 1, "disagree": 2}}, "PBEsol against r²SCAN+rVV10": {"on_each_member's_sign": {"agree": 3, "disagree": 0}, "on_each_pair's_order": {"agree": 3, "disagree": 0}, "mean_difference": -1.73, "mean_absolute_difference_as_percent_of_the_mean_size": 9.8, "mean_absolute_difference_in_changes_between_members_as_percent_of_their_mean_size": 10.7}, "LDA against r²SCAN+rVV10": {"on_each_member's_sign": {"agree": 3, "disagree": 0}, "on_each_pair's_order": {"agree": 1, "disagree": 2}, "mean_difference": 0.967, "mean_absolute_difference_as_percent_of_the_mean_size": 33.5, "mean_absolute_difference_in_changes_between_members_as_percent_of_their_mean_size": 116.4}}}, {"quantity": "the permittivity between fields of ±1 MV/cm along the most polarisable axis", "methods_and_checks": [{"for": ["n = 0"], "about": "DFT in VASP at 0 K, in small ordered cells, from structures that the learned potential PET-MAD proposed. Each functional has its own relaxations. Of the checks against measurements that bear on such cells, r²SCAN+rVV10 passed none and missed 1, as the members' records say."}, {"for": ["n = 1 in 16 formula units, Ti₁₄YVO₃₂", "n = 1 in 8 formula units, Ti₆YVO₁₆"], "about": "DFT in VASP at 0 K, in small ordered cells, from structures that the learned potential PET-MAD proposed. Each functional has its own relaxations. Of the checks against measurements that bear on such cells, r²SCAN+rVV10 passed none and missed 1, as the members' records say. A doped cell is one arrangement in one shape of cell, either of which can decide the sign of a change."}], "members": [{"member": "n = 0", "r²SCAN+rVV10": 57.3, "PBEsol": 62.6, "LDA": 53.1}, {"member": "n = 1 in 16 formula units, Ti₁₄YVO₃₂", "note": "The field switches it in every functional. Its own record lists a doubt.", "r²SCAN+rVV10": 79.9, "PBEsol": 84.2, "LDA": 102.0}, {"member": "n = 1 in 8 formula units, Ti₆YVO₁₆", "note": "As the cell repeats, its added Y and V atoms form endless sheets of sites under 4 Å apart. The field switches it in r²SCAN+rVV10. Its own record lists a doubt.", "r²SCAN+rVV10": 99.4, "PBEsol": 99.6, "LDA": 75.1}], "agreement": {"margin": 2.4, "all methods": {"on_each_member's_sign": {"agree": 3, "disagree": 0}, "on_each_pair's_order": {"agree": 2, "disagree": 1}}, "PBEsol against r²SCAN+rVV10": {"on_each_member's_sign": {"agree": 3, "disagree": 0}, "on_each_pair's_order": {"agree": 3, "disagree": 0}, "mean_difference": 3.27, "mean_absolute_difference_as_percent_of_the_mean_size": 4.1, "mean_absolute_difference_in_changes_between_members_as_percent_of_their_mean_size": 12.1}, "LDA against r²SCAN+rVV10": {"on_each_member's_sign": {"agree": 3, "disagree": 0}, "on_each_pair's_order": {"agree": 2, "disagree": 1}, "mean_difference": -2.13, "mean_absolute_difference_as_percent_of_the_mean_size": 21.4, "mean_absolute_difference_in_changes_between_members_as_percent_of_their_mean_size": 110.2}}}, {"quantity": "the gap, in eV", "methods_and_checks": [{"for": ["n = 0"], "about": "DFT in VASP at 0 K, in small ordered cells, from structures that the learned potential PET-MAD proposed. Each functional has its own relaxations, but for the hybrids and any G₀W₀, which are on the r²SCAN+rVV10 structures. Of the checks against measurements that bear on such cells, HSE06 passed 1 and missed none, as the members' records say."}, {"for": ["n = 1 in 16 formula units, Ti₁₄YVO₃₂", "n = 1 in 8 formula units, Ti₆YVO₁₆"], "about": "DFT in VASP at 0 K, in small ordered cells, from structures that the learned potential PET-MAD proposed. Each functional has its own relaxations, but for the hybrids and any G₀W₀, which are on the r²SCAN+rVV10 structures. Of the checks against measurements that bear on such cells, HSE06 passed 1 and missed none, as the members' records say. A doped cell is one arrangement in one shape of cell, either of which can decide the sign of a change."}], "members": [{"member": "n = 0", "r²SCAN+rVV10": 2.55, "PBEsol": 2.14, "LDA": 2.11, "HSE06": 3.69, "dielectric-dependent hybrid": 3.5, "G₀W₀": 3.91}, {"member": "n = 1 in 16 formula units, Ti₁₄YVO₃₂", "note": "Its own record lists a doubt.", "r²SCAN+rVV10": 2.26, "PBEsol": 2.0, "LDA": 1.96, "HSE06": 3.49, "dielectric-dependent hybrid": 3.39}, {"member": "n = 1 in 8 formula units, Ti₆YVO₁₆", "note": "As the cell repeats, its added Y and V atoms form endless sheets of sites under 4 Å apart. Its own record lists a doubt.", "r²SCAN+rVV10": 2.1, "PBEsol": 1.84, "LDA": 1.75, "HSE06": 3.24, "dielectric-dependent hybrid": 3.23}], "agreement": {"margin": 0.02, "all methods": {"on_each_member's_sign": {"agree": 3, "disagree": 0}, "on_each_pair's_order": {"agree": 3, "disagree": 0}}, "PBEsol against r²SCAN+rVV10": {"on_each_member's_sign": {"agree": 3, "disagree": 0}, "on_each_pair's_order": {"agree": 3, "disagree": 0}, "mean_difference": -0.31, "mean_absolute_difference_as_percent_of_the_mean_size": 13.5, "mean_absolute_difference_in_changes_between_members_as_percent_of_their_mean_size": 33.3}, "LDA against r²SCAN+rVV10": {"on_each_member's_sign": {"agree": 3, "disagree": 0}, "on_each_pair's_order": {"agree": 3, "disagree": 0}, "mean_difference": -0.363, "mean_absolute_difference_as_percent_of_the_mean_size": 15.8, "mean_absolute_difference_in_changes_between_members_as_percent_of_their_mean_size": 31.1}, "HSE06 against r²SCAN+rVV10": {"on_each_member's_sign": {"agree": 3, "disagree": 0}, "on_each_pair's_order": {"agree": 3, "disagree": 0}, "mean_difference": 1.17, "mean_absolute_difference_as_percent_of_the_mean_size": 50.8, "mean_absolute_difference_in_changes_between_members_as_percent_of_their_mean_size": 20.0}, "dielectric-dependent hybrid against r²SCAN+rVV10": {"on_each_member's_sign": {"agree": 3, "disagree": 0}, "on_each_pair's_order": {"agree": 3, "disagree": 0}, "mean_difference": 1.07, "mean_absolute_difference_as_percent_of_the_mean_size": 46.5, "mean_absolute_difference_in_changes_between_members_as_percent_of_their_mean_size": 40.0}}}]}